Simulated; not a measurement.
{"formula": "YSc4Al2", "space_group": "R-3m", "property": "orbital make-up of the electronic states", "method": {"name": "r²SCAN, with Löwdin's projections of the states", "program": "our DFT code", "known_error": "In our tests on 61 crystals, our DFT code and VASP agreed within 0.05 eV on a centre and 1 point on a share nine times in ten, but another choice of orbitals often changes a share by 10 to 60% of itself, and typically moves a centre by 0.1 eV, or by 0.3 for an early metal's d and 0.7 for a metal's p."}, "notes": ["Our DFT code projects the states on free atoms' orbitals, made orthogonal by Löwdin's method, and our own script averages over energy, so counts and shares are approximate.", "A shell's centre is the mean energy of the middle 80% of its filled states, over all its element's atoms, and its marks are the means around their 10% and 90% points. Its count includes its share of the bonds, so a formally empty shell has one too.", "Energies are from the Fermi level, and states are counted down to −17 eV. A shell may have gaps between its marks, so its centre is a mean and needn't be a level. Weight in a distant band can pull a mark far out, and the centre too.", "Densities of states are of both spins, and are converged to about 5%, except beside narrow peaks and in dips. Those at the Fermi level are averaged over about 0.1 eV, so beside a steep edge they take in its tail.", "The rest of the states lies in shells that aren't named, such as most elements' outer s, or in no orbital, as between the atoms. Most metals' empty p shells aren't projected on, so their neighbours' counts and shares take in part of that weight.", "The d shells of Y and Sc are wide enough to take in part of the neighbours' states, so their weight in the filled states and at the Fermi level can be too high."], "structure": {"cell": {"a": 5.004, "c": 22.028}, "sites": [["Y", "3a", 0, 0, 0], ["Sc", "6c", 0, 0, 0.1537], ["Sc", "6c", 0, 0, 0.4239], ["Al", "6c", 0, 0, 0.2813]], "relaxed_in": "r²SCAN", "starting_structure": "a calculated one from the Alexandria database"}, "values": {"filled_shells": {"Y 4d": {"electrons_per_atom": 2.3, "centre_eV": -1.72, "lower_mark_eV": -4.6, "upper_mark_eV": -0.3}, "Sc 3d": {"electrons_per_atom": 1.8, "centre_eV": -1.04, "lower_mark_eV": -2.9, "upper_mark_eV": -0.2}, "Al 3p": {"electrons_per_atom": 2.6, "centre_eV": -1.89, "lower_mark_eV": -3.9, "upper_mark_eV": -0.6}}, "states_at_the_fermi_level_per_eV_per_atom": 0.84, "mean_states_per_eV_per_atom_in_ranges_from_the_fermi_level": {"−1.5 to 0 eV": 0.89, "−0.3 to 0 eV": 0.87, "0 to 0.3 eV": 0.88, "0 to 1.5 eV": 1.15}, "shares_at_the_fermi_level_percent": {"Sc 3d": 68, "Y 4d": 13, "Al 3p": 9, "the rest": 10}, "states_at_the_fermi_level_per_eV_per_atom_of_its_element": {"Y 4d": 0.79, "Sc 3d": 1.0, "Al 3p": 0.25}}, "ground_state": {"method": "r²SCAN", "program": "our DFT code", "energy_above_hull_meV_per_atom": 49, "magnetic_order": "none"}, "notes_on_the_results": {"notes": ["Within 1.5 eV of the Fermi level the density of states, per eV and atom and averaged over about 0.1 eV, is highest (1.84) at +1.45 eV. Within 1.5 eV of the Fermi level it is lowest (0.53) at −1.35 eV."]}, "run_times": {"this_property": ["Our DFT code, r²SCAN single point with density of states (7 atoms, 8×8×8 k-mesh, 16×16×16 k-mesh for the density of states): 16 s on 16 vCPUs (AMD EPYC)."]}}